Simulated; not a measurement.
{"formula": "RbFeUS3", "space_group": "Cmcm", "property": "electric field gradients and quadrupole couplings", "method": {"name": "r²SCAN", "program": "dft", "known_error": "In our tests on 74 crystals, none a known magnet or with a U, 83 quadrupole couplings lay typically 10% from the measured ones, but small ones can be far off, and in four salts with nearly degenerate d orbitals Fe's Mössbauer splittings were mostly 1.6 to 3 times too large."}, "notes": ["The gradients are for atoms at rest. Vzz is the tensor's principal value of largest size. A coupling is the size of eQVzz/h, for the isotope's tabulated quadrupole moment Q (Stone, IAEA, INDC(NDS)-0833, 2021). A site's number counts its element's sites in the structure's order.", "Spin–orbit coupling is left out, which can move the gradients at and beside U. In our tests it moved some heavy elements' by next to nothing, and Bi's in Bi₂Se₃ by over half.", "The gradients are those of the magnetic state, whose order, uneven filling of the orbitals or slight distortion can give a site a gradient or an asymmetry that the structure's symmetry forbids. Where it makes a site's atoms differ, the largest is given. An NQR line leaves out the hyperfine field of that order, which would split it.", "The remaining notes are on the crystal's structure and ground state.", "A partly filled 5f shell has several states in r²SCAN, and a calculation can end in one that is up to 0.1 eV per atom above the lowest, with another gap and another ranking of the magnetic orders.", "The ground state's moments on uranium are the spins alone, without the orbital moments that spin–orbit coupling brings. The real moments on uranium, and their order, may be quite different, or they may vanish.", "r²SCAN puts the filled 5f levels of uranium too high and the empty ones too low, which can close a gap, and then makes its magnetic order unreliable.", "Without a U, r²SCAN can turn an insulating sulfide or selenide with moments into a metal, as r²SCAN did GaV₄S₈ in our tests, though most such metals had no gap in HSE06 either.", "r²SCAN can give a metal moments that are too large, or that the real one lacks, and can choose the wrong order."], "caution": "Some of these results are doubtful; see the notes after them.", "structure": {"cell": {"a": 4, "b": 14.825, "c": 10.27}, "sites": [["Rb", "4c", 0, 0.2574, 0.25], ["Fe", "4c", 0, 0.5272, 0.25], ["U", "4a", 0, 0, 0], ["S", "4c", 0, 0.9378, 0.25], ["S", "8f", 0, 0.3826, 0.5667]], "relaxed_in": "r²SCAN", "starting_structure": "a calculated one from the Alexandria database"}, "values": {"sites": {"Rb": {"Vzz_1e21_V_per_m2": -2.53, "asymmetry": 0.67, "Vzz_axis": "along b", "isotope": "87Rb", "quadrupole_coupling_size_MHz": 8.17, "highest_NQR_line_MHz": 4.38}, "Fe": {"Vzz_1e21_V_per_m2": -1.81, "asymmetry": 0.83}, "U": {"Vzz_1e21_V_per_m2": null}, "S1": {"Vzz_1e21_V_per_m2": 3.73, "asymmetry": 0.6, "isotope": "33S", "quadrupole_coupling_size_MHz": 6.27, "highest_NQR_line_MHz": 3.32}, "S2": {"Vzz_1e21_V_per_m2": 3.02, "asymmetry": 0.13, "isotope": "33S", "quadrupole_coupling_size_MHz": 5.07, "highest_NQR_line_MHz": 2.54}}}, "ground_state": {"method": "r²SCAN", "program": "dft", "energy_above_hull_meV_per_atom": 0, "magnetic_order": "ferrimagnetic", "kind_of_order_is_decided_in_this_method": false}, "notes_on_the_results": {"notes": ["In 10²¹ V/m², Vzz comes out as −13.6 (asymmetry 0.87) at U. That isn't given as a value, since the f shell may be partly filled, and this calculation can't be relied on for which of its orbitals are filled.", "At Fe, S1 and S2, a coarser mesh of k-points may change the gradient by up to a quarter, or by 0.04 × 10²¹ V/m² where it is small.", "Where the asymmetry is near 1, Vzz's sign and axis say little.", "The remaining notes are on the crystal's structure and ground state.", "The magnetic order is undecided, since the lowest states are too close to rank with confidence."]}, "run_times": {"this_property": ["r²SCAN single point with electric field gradients, 2 runs (12 atoms, spin-polarised): 97 s (288 k-points) and 1.9 min (800 k-points) on 16 vCPUs."]}}